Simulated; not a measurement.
{"formula": "Cs4LaCe3Se8", "space_group": "R-3m", "property": "electric field gradients and quadrupole couplings", "method": {"name": "r²SCAN+rVV10", "program": "dft", "known_error": "In our tests on 74 crystals, none a known magnet or with a U, 83 quadrupole couplings lay typically 10% from the measured ones, but small ones can be far off, and in four salts with nearly degenerate d orbitals Fe's Mössbauer splittings were mostly 1.6 to 3 times too large."}, "notes": ["The gradients are for atoms at rest. Vzz is the tensor's principal value of largest size. A coupling is the size of eQVzz/h, for the isotope's tabulated quadrupole moment Q (Stone, IAEA, INDC(NDS)-0833, 2021). A site's number counts its element's sites in the structure's order.", "Spin–orbit coupling is left out, which can move the gradients at and beside Ce. In our tests it moved some heavy elements' by next to nothing, and Bi's in Bi₂Se₃ by over half.", "The gradients are those of the magnetic state, whose order, uneven filling of the orbitals or slight distortion can give a site a gradient or an asymmetry that the structure's symmetry forbids. Where it makes a site's atoms differ, the largest is given. An NQR line leaves out the hyperfine field of that order, which would split it.", "The remaining notes are on the crystal's structure and ground state.", "r²SCAN leaves the 4f electron of trivalent Ce at the Fermi level, which can make an insulator a metal. A partly filled 4f shell has several states in r²SCAN, and a calculation can end in one that is up to 0.1 eV per atom above the lowest.", "r²SCAN+rVV10 can choose the wrong magnetic order, or give one to a crystal that really has none."], "caution": "The crystal's structure or ground state is in some doubt; see the notes after the results.", "structure": {"cell": {"a": 8.839, "c": 24.938}, "sites": [["Cs", "3a", 0, 0, 0], ["Cs", "9e", 0.5, 0, 0], ["La", "3b", 0, 0, 0.5], ["Ce", "9d", 0.5, 0, 0.5], ["Se", "6c", 0, 0, 0.2304], ["Se", "18h", 0.1655, 0.8345, 0.1026]], "relaxed_in": "r²SCAN+rVV10", "starting_structure": "a calculated one from the Alexandria database"}, "values": {"sites": {"Cs1": {"Vzz_1e21_V_per_m2": -12.3, "asymmetry": 0.0, "isotope": "133Cs", "quadrupole_coupling_size_MHz": 1.02, "highest_NQR_line_MHz": 0.219}, "Cs2": {"Vzz_1e21_V_per_m2": -11.9, "asymmetry": 0.03, "isotope": "133Cs", "quadrupole_coupling_size_MHz": 0.987, "highest_NQR_line_MHz": 0.212}, "La": {"Vzz_1e21_V_per_m2": 4.87, "asymmetry": 0.0, "Vzz_axis": "along c", "isotope": "139La", "quadrupole_coupling_size_MHz": 24.3, "highest_NQR_line_MHz": 5.2}, "Ce": {"Vzz_1e21_V_per_m2": null}, "Se1": {"Vzz_1e21_V_per_m2": 0.162, "asymmetry": 0.06}, "Se2": {"Vzz_1e21_V_per_m2": -0.66, "asymmetry": 0.62}}}, "ground_state": {"method": "r²SCAN+rVV10", "program": "dft", "energy_above_hull_meV_per_atom": 0, "magnetic_order": "ferrimagnetic", "kind_of_order_is_decided_in_this_method": false}, "notes_on_the_results": {"notes": ["In 10²¹ V/m², Vzz comes out as +3.69 (asymmetry 0.06) at Ce. That isn't given as a value, since the f shell may be partly filled, and this calculation can't be relied on for which of its orbitals are filled.", "The remaining notes are on the crystal's structure and ground state.", "The magnetic order is undecided, since the lowest states are too close to rank with confidence.", "Beside the open 4f shell of trivalent Ce, the gap in r²SCAN+rVV10 usually opens at the 4f levels, and one of this size was typically a third of HSE06's in our tests."]}, "run_times": {"this_property": ["r²SCAN+rVV10 single point with electric field gradients (16 atoms, 108 k-points, spin-polarised): 2.5 min on 16 vCPUs (Intel Xeon)."]}}